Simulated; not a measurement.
{"fragment": "cyclo[CH2CH2CH2CH2CH2CH2CH2CH2]", "formula": "C8H16", "face": "Rh(111)", "about": "Part of a network of reactions for the thermal atomic layer deposition of Rh on itself. The slab was cut from the crystal at rev-vdW-DF2's lattice (a = 3.811 Å), and is 6.6 Å thick, with its lowest 50% of atoms held. In rev-vdW-DF2's tests of this slab with Cl, CO and an adatom, a finer k-mesh than the energies' moved an energy of adsorption by up to 0.01 eV (0.6%), a wider cell (where the site was the same) by 0.04 eV (2.1%), and more held layers by 0.06 eV (3.0%), where the percentages are of those energies' mean size. The clean slab has no moment in rev-vdW-DF2, but r²SCAN+rVV10 has a magnetic state that is 3 meV an atom lower, which isn't used.", "method": "Plane-wave PAW DFT. rev-vdW-DF2 made the structures and vibrations, from starts that learned potentials proposed, and r²SCAN+rVV10, optB88-vdW and RPBE are single points on those structures. optB88-vdW is close kin to rev-vdW-DF2, so their agreement shows little, and RPBE has no dispersion, so it binds large fragments too weakly. A star marks what is adsorbed. Each fragment is alone in its cell on a clean face, where a film that grows is crowded and rough. Energies are electronic, with no zero-point energy unless they say so. The slab is Rh64, with its lowest 32 atoms held, in a cell of 1.01 nm² by 25 Å, with a dipole correction. Its k-mesh is 2×2 shifted for structures and 3×3 shifted for energies, which are extrapolated from a Gaussian smearing of 0.2 eV. Each energy had a search for lower electronic states. rev-vdW-DF2's also tested for a magnet, and the other methods have spin only where it found one. Free molecules and solids were relaxed in rev-vdW-DF2 too, in cells and meshes of their own, and each method has one cutoff for them and the slab. Atoms count as bonded within 1.22 times the sum of their covalent radii plus 0.1 Å, and hollows of different stacking aren't told apart. Wavenumbers are with the slab held still, so by the reduced mass the stretch of a bond to one of its atoms is too low, by up to about half where that atom is much the lighter.", "search": "The learned potential PET-MAD relaxed 64 starts, which were made by docking it at random sites. It then tried 32 changes to the lowest. Another learned potential relaxed 96 more starts. DFT relaxed 4 of the proposed structures.", "known_errors": ["Against 9 binding energies of H, O and small molecules on Ru, Rh and Ir, derived from measurements, the mean absolute error was 0.33 eV (29% of the mean size) in rev-vdW-DF2, 0.49 (43%) in r²SCAN+rVV10, 0.33 (29%) in optB88-vdW and 0.29 (25%) in RPBE. In rev-vdW-DF2, all of them were too strong. RPBE's error is mostly that of NH₃ and two alkanes, which it binds too weakly or not at all. In rev-vdW-DF2, 7 differences between them of over 0.2 eV (0.61 on average) were 25% off, and 100% had the right sign. So rev-vdW-DF2 missed our pass mark (0.2 eV and 25%, with differences under 50% off and 85% right in sign). Trends between faces are barely tested. No measured case had a halogen, a precursor or a large ligand, or was on Mo or a compound.", "A random 75 early fragments were searched again, about three times as hard and from another seed. In rev-vdW-DF2 that found a state over 0.1 eV lower (3% of a mean formation energy) in 6 of them, by at most 0.8 eV. The larger ones among them had had about 50 to 65 starts on PET-MAD, where later ones have 112."], "adsorption_energy_eV": {"reaction": "cyclo[CH2CH2CH2CH2CH2CH2CH2CH2](g) → cyclo[CH2CH2CH2CH2CH2CH2CH2CH2]*", "rev-vdW-DF2": -0.86, "r²SCAN+rVV10": -1.13, "optB88-vdW": -0.99, "RPBE": 0.51, "range": "1.64 eV, 188% of their mean size (0.27 eV without RPBE)", "signs": "differ, but only by RPBE's"}, "formation_energy_eV": {"reaction": "8 CH4(g) → cyclo[CH2CH2CH2CH2CH2CH2CH2CH2]* + 8 H2(g)", "rev-vdW-DF2": 4.6, "r²SCAN+rVV10": 5.05, "optB88-vdW": 4.47, "RPBE": 7.3, "range": "2.83 eV, 53% of their mean size (0.58 eV without RPBE)", "signs": "agree"}, "desorption": {"about": "Whole, by detailed balance with an ideal gas, assuming that every collision sticks with no barrier, on 15 sites a nm². It may react sooner. The adsorbate's atoms vibrate harmonically on a rigid slab, with imaginary modes and those under 50 cm⁻¹ raised to that, which understates the entropy of what is loosely bound.", "°C": [200, 300, 400], "rev-vdW-DF2_zero_point_change_on_adsorbing_eV": -0.08, "free_energy_of_adsorption_at_10_Pa_eV": {"rev-vdW-DF2": [0.33, 0.58, 0.83], "r²SCAN+rVV10": [0.06, 0.31, 0.56], "optB88-vdW": [0.2, 0.45, 0.7]}, "log10_rate_constant_per_s": {"rev-vdW-DF2": [7.4, 8.9, 10.0], "r²SCAN+rVV10": [4.5, 6.6, 8.0], "optB88-vdW": [6.0, 7.8, 9.1], "range": [2.9, 2.3, 2.0]}, "unbound_at_this_structure_or_too_weakly_bound_for_a_rate_in": ["RPBE"]}, "in_rev-vdW-DF2": {"bonded": "no bond to the slab", "bonds_to_the_slab_Å": "none, and the nearest contact is 2.13 Å", "own_bonds_Å": {"C1–C4": 1.54, "C4–C7": 1.54, "C7–C10": 1.53, "C10–C13": 1.53, "C13–C16": 1.54, "C16–C19": 1.54, "C1–C22": 1.53, "C19–C22": 1.53}, "bader_charge_e": 0.04, "bader_charges_e": {"C1": 0.03, "C4": 0.05, "C7": 0.05, "C10": 0.02, "C13": 0.05, "C16": 0.05, "C19": 0.03, "C22": 0.05}, "work_function_eV": {"clean": 5.43, "with_it": 4.58}, "largest_move_of_a_slab_atom_Å": 0.02, "wavenumbers_cm-1": "35 39 54 69 77 88 144 211 219 242 289 319 358 438 469 537 683 739 747 782 790 833 849 924 950 953 971 1028 1059 1077 1084 1102 1110 1146 1175 1183 1224 1236 1262 1265 1278 1293 1317 1323 1326 1338 1346 1348 1364 1365 1396 1403 1413 1422 1431 1457 2596 2620 2640 2836 2878 2879 2911 2918 2924 2930 2937 2941 2951 2956 2966 2974", "poses_and_their_eV_above_it_on_the_structures_mesh": [["no bond to the slab", 0.0], ["no bond to the slab", 0.03], ["no bond to the slab", 0.05]], "structure_Å": "C1 0.00 0.00 3.23; H2 -1.06 -0.31 3.26; H3 0.35 -0.27 2.20; C4 0.81 -0.82 4.25; H5 0.22 -1.71 4.54; H6 0.92 -0.23 5.18; C7 2.18 -1.33 3.77; H8 2.73 -1.75 4.63; H9 2.00 -2.18 3.08; C10 3.08 -0.34 3.04; H11 2.55 -0.02 2.09; H12 3.97 -0.89 2.69; C13 3.55 0.93 3.75; H14 4.19 0.64 4.61; H15 4.23 1.45 3.04; C16 2.48 1.92 4.22; H17 2.02 1.57 5.16; H18 3.01 2.86 4.49; C19 1.37 2.24 3.21; H20 1.17 3.33 3.21; H21 1.76 2.04 2.17; C22 0.03 1.52 3.40; H23 -0.69 1.95 2.67; H24 -0.36 1.77 4.40"}, "run_times": ["a search for a fragment's poses with the learned potential PET-MAD (88 atoms): 251 s on 16 vCPUs (AMD EPYC).", "relaxations with a learned potential, and not DFT (88 atoms): 22 s on one shared H100.", "rev-vdW-DF2 relaxation of a slab, 5 runs (64 to 88 atoms): 27 to 219 s each on 16 vCPUs (AMD EPYC).", "rev-vdW-DF2 single point on a slab, with a search for lower electronic states, 3 runs (64 to 88 atoms): 18 to 262 s each on 16 vCPUs (AMD EPYC).", "r²SCAN+rVV10 single point on a slab, with a search for lower electronic states, 2 runs (64 to 88 atoms): 101 to 214 s each on 16 vCPUs (AMD EPYC).", "optB88-vdW single point on a slab, with a search for lower electronic states, 2 runs (64 to 88 atoms): 40 to 61 s each on 16 vCPUs (AMD EPYC).", "RPBE single point on a slab, with a search for lower electronic states, 2 runs (64 to 88 atoms): 29 to 45 s each on 16 vCPUs (AMD EPYC).", "rev-vdW-DF2 force constants of an adsorbate by finite differences in the DFT code, 4 runs (88 atoms): 489 to 619 s each on 16 vCPUs (AMD EPYC)."]}